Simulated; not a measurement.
{"formula": "Ti2Cu2GeSiAs2", "space_group": "P-4m2", "property": "Bader charges", "method": {"name": "r²SCAN, with Bader's analysis of the density", "program": "our DFT code", "known_error": "In our tests on over 100 crystals, our DFT code's and VASP's mean charges of an element differed by 0.01 e in the median, and by about 0.3 e at most, in perchlorates, where our DFT code's match a calculation with all the electrons."}, "notes": ["A Bader charge is not an oxidation state: in a salt it's usually smaller, and in an alloy it also counts how the atoms share the space.", "Our own script averages the atoms' charges, and gives any maximum of the density on a bond between two like atoms of a non-metal or metalloid to those atoms.", "Electrons between the atoms, as in an electride, count as an atom's unless the density has a maximum there."], "structure": {"cell": {"a": 3.566, "c": 9.344}, "sites": [["Ti", "2g", 0, 0.5, 0.282], ["Cu", "1a", 0, 0, 0], ["Cu", "1b", 0.5, 0.5, 0], ["Ge", "1c", 0.5, 0.5, 0.5], ["Si", "1d", 0, 0, 0.5], ["As", "2g", 0, 0.5, 0.8129]], "relaxed_in": "r²SCAN", "starting_structure": "a calculated one from the Open Quantum Materials Database"}, "values": {"mean_charges_e": {"Ti": 1.41, "Cu": 0.11, "Ge": -0.65, "Si": -0.4, "As": -1.0}, "mean_basin_volumes_Å3": {"Ti": 10.3, "Cu": 11.9, "Ge": 17.8, "Si": 16.6, "As": 20.0}}, "ground_state": {"method": "r²SCAN", "program": "our DFT code", "energy_above_hull_meV_per_atom": 75, "magnetic_order": "none"}, "run_times": {"this_property": ["Our DFT code, r²SCAN single point with Bader charges (8 atoms, 726 k-points): 36 s on 4 vCPUs (AMD EPYC)."]}}